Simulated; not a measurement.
{"formula": "Hg2CdZnS4", "space_group": "I-42m", "property": "point defect", "of": {"defect": "Li on Cd's site"}, "method": {"name": "r²SCAN supercell at one k-point, searched from several starting structures in PBEsol, corrected for its size, and set against HSE06's band edges", "program": "VASP 6.6.1, with our DFT code for the band edges and the permittivity, and pydefect 0.10.1 for the correction", "known_error": "Twenty-four acceptors' levels were 0.26 eV from measured ones on average, and mostly too deep; formation energies were 0.5 eV off for Schottky and Frenkel pairs, nearly all in halides, and a like calculation of neutral oxygen vacancies was 0.8 eV off."}, "notes": ["Charges from +1 to −1 were calculated, in a supercell of 48 atoms whose images lie 10.8 Å apart. There, at one mean-value k-point, away from Γ, VASP relaxed ten defect structures with PBEsol, and then, with r²SCAN, the best at each charge that the defect held. A relaxation stops, often at its first step in the second functional, once it is predicted to gain under 4 meV more in the first or 8 meV in the second, and that gain is counted. One that runs out of steps may have up to 50 meV left. The size correction (after Kumagai and Oba) uses a static permittivity of 12.9 to 16.5 by axis.", "This Li has no valence electron left to give once the defect's charge is −1, so at +1 the further holes are on the host's atoms. Only the nearest neighbours are listed, so longer bonds may be left out."], "caution": "The crystal's structure or ground state is in some doubt; see the notes after the results.", "values": {"host_band_gap_eV": 1.37, "stable_charges": [1, -1], "transition_levels": [{"charges": "+1/-1", "above_valence_band_eV": 0.26, "below_conduction_band_eV": 1.11}], "formation_energy_with_fermi_level_at_valence_band_top_eV": {"+1": 0.48, "-1": 1.01}, "formation_energy_with_fermi_level_in_mid_gap_eV": 0.32, "growth_for_these_energies": {"favours_the_defect": "most", "chemical_potentials_from_elements_at_0_K_eV": {"Li": -2.27, "Cd": -1.62}, "in_equilibrium_with": ["the phases into which the crystal would decompose, in its place", "elemental S", "solid CdS from the Materials Project", "solid Li₂S from the Materials Project"]}}, "structure": {"cell": {"a": 5.783, "c": 11.514}, "sites": [["Hg", "4d", 0, 0.5, 0.25], ["Cd", "2a", 0, 0, 0], ["Zn", "2b", 0, 0, 0.5], ["S", "8i", 0.2349, 0.2349, 0.3835]], "relaxed_in": "r²SCAN", "starting_structure": "a calculated one from the Alexandria database"}, "ground_state": {"method": "r²SCAN", "program": "our DFT code", "energy_above_hull_meV_per_atom": 24, "magnetic_order": "none"}, "repeats": [{"of": "the study of a defect", "report": ["With r²SCAN, our DFT code recomputed the charge states that are stable or nearly so, on VASP's structures, with its own PAW files and elemental energies. The conditions of growth, the permittivity and HSE06's shift of the band edges weren't recomputed. Our DFT code's orbitals weren't examined, so VASP's runs decide which states count, and which of them move with a band edge. VASP's values are in brackets. Counting from the valence-band top, it has (+1/−1) at 0.27 eV (0.26 eV). The defect's formation energy in mid-gap is 0.38 eV (0.32 eV)."], "run_times": {"this_calculation": ["Our DFT code, r²SCAN single point, 3 runs (48 atoms, 1 k-point): from 19 s (charged cell) to 20 s on 4 vCPUs (AMD EPYC), summing to 58 s.", "pydefect, finite-size charge corrections, 2 runs: 2 to 3 s each on 4 vCPUs (AMD EPYC).", "Our DFT code, r²SCAN single point with band energies (8 atoms, 5×5×5 k-mesh, bands at 26 k-points): 11 s on 4 vCPUs (AMD EPYC).", "Together these used 4.9 vCPU-minutes."]}}], "notes_on_the_results": {"notes": ["Aligned by the mean electrostatic potential, HSE06's valence-band top lies 0.37 eV below r²SCAN's, and its conduction-band bottom 0.24 eV above r²SCAN's, whose gap is 0.76 eV with the supercell's settings. These values leave out spin–orbit coupling, which hardly changes the ground state's gap. Unless it is said below, a deep level stays put while those edges move, so its depth changes by that edge's shift.", "The level (+1/−1) takes more than one electron at once (negative U), and there the charge 0 lies 0.22 eV higher by a hydrogen-like estimate.", "At a charge of −1, it has 4 S at 2.45 to 2.49 Å, where Cd had 4 S at 2.55 Å. At a charge of +1, it has 4 S at 2.33 to 2.42 Å, where Cd had 4 S at 2.55 Å, and lies 0.4 Å off the site, and 2 S atoms have moved 1.0 to 1.1 Å off their sites, and two S have formed a bond of 2.11 Å.", "These energies put the crystal 24 meV per atom above its competing phases of other formulas, which is within the functional's error, so it is taken as level with them, which narrows the chemical potentials' range or fixes them.", "With the Fermi level less than 0.36 eV below the conduction-band bottom its energy is below zero, so it would form until it had pushed the Fermi level back.", "The remaining notes are on the crystal's structure and ground state.", "Without spin–orbit coupling, a narrow gap in r²SCAN of a compound of Sb, Te, Hg or Tl can be too wide as well as too narrow."]}, "run_times": {"this_property": ["Our DFT code, HSE06 single point (8 atoms, 75 k-points): 32 s on 16 vCPUs (AMD EPYC).", "Our DFT code, r²SCAN single point with band energies (8 atoms, 5×5×5 k-mesh, bands at 4 k-points): 8 s on 4 vCPUs (AMD EPYC).", "Our DFT code, r²SCAN DFPT Γ-point phonons, permittivity and Born charges with their ground state (8 atoms, 200 k-points, further k-points of its own for the field's response): 52 s on 16 vCPUs (AMD EPYC).", "pydefect, finite-size charge corrections, 9 runs: 2 to 3 s each on 4 vCPUs (AMD EPYC), summing to 25 s.", "Its runs, timed or not, include those on the perfect crystal, and any on an element, but not those behind its hull of competing phases."]}}